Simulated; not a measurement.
{"series": "Knocking Cl, kicked with any ligands of its own, off α-cristobalite SiO₂(101) with 4.9 single silanols per nm², along the normal, after a modification (added HCl)", "what_changes": "the coverage, and with it the site", "about": "These values are gathered from the members' own records, and the series may have further members that aren't given here. A pair of members is compared in the methods that have both. The methods disagree on it if two put it in opposite orders, each by more than any stated margin, and it's otherwise too close to tell if one is within that margin. Signs are counted likewise. A percentage is null where the mean size is within the margin. Agreement between methods doesn't show that they're right.", "quantities": [{"quantity": "the least kick that takes it off, in eV", "methods_and_checks": ["Molecular dynamics in r²SCAN in VASP, on few k-points, with each threshold found to within 3%. Where surfaces are compared, each has one site, chosen for its few bonds to the host, and beside a foreign atom if any is. It needn't be the easiest site. A group's atoms all get the same velocity, and the threshold for a recoil of just one of them could be quite different. A sample was searched again in other functionals. Three thresholds in r²SCAN were checked against electron-beam damage. A threshold's largest part is the energy to free an atom, which was checked by 24 elements' cohesive energies, without zero-point or spin–orbit terms. In r²SCAN those are a mean of 0.36 eV (6%) off, and the differences between elements 0.51 eV (25%), of which 94% have the right sign. The three thresholds meet the marks that were set beforehand, and those differences miss theirs, of 20%. Neither check has a surface of this sort, so it's unchecked."], "members": [{"member": "1 in the cell, or 0.6 per nm²: Cl from atom 109, with 1 bond to Si", "r²SCAN": 6.6}, {"member": "2 in the cell, or 1.2 per nm²: Cl from atom 110, with 0 bonds to the rest", "note": "Its own record lists doubts.", "r²SCAN": 6.11}, {"member": "6 in the cell, or 3.7 per nm²: HCl from atom 104, with 0 bonds to the rest", "r²SCAN": 0.73}]}, {"quantity": "the frozen removal energy, in eV", "methods_and_checks": ["In VASP, on few k-points. The energy to take the kicked atoms far away with every atom frozen, theirs and the slab's, as single points on the r²SCAN structure. The slab and the free atoms are each neutral, and each the lowest that a few starting spins led to. The other methods start from r²SCAN's electronic states, and only rVV10 has long-range dispersion. Nothing relaxes, so it's more than a desorption energy. It can't be measured."], "members": [{"member": "1 in the cell, or 0.6 per nm²: Cl from atom 109, with 1 bond to Si", "r²SCAN": 5.06, "r²SCAN+rVV10": 5.18, "PBEsol": 5.28, "RPBE": 4.67, "HSE06": 5.01}, {"member": "2 in the cell, or 1.2 per nm²: Cl from atom 110, with 0 bonds to the rest", "note": "Its own record lists doubts.", "r²SCAN": 5.64, "r²SCAN+rVV10": 5.7, "PBEsol": 5.84, "RPBE": 5.33, "HSE06": 5.66}, {"member": "6 in the cell, or 3.7 per nm²: HCl from atom 104, with 0 bonds to the rest", "r²SCAN": 0.77, "r²SCAN+rVV10": 0.86, "PBEsol": 0.86, "RPBE": 0.53, "HSE06": 0.69}], "agreement": {"margin": 0.1, "all methods": {"on_each_member's_sign": {"agree": 3, "disagree": 0}, "on_each_pair's_order": {"agree": 3, "disagree": 0}}, "r²SCAN+rVV10 against r²SCAN": {"on_each_member's_sign": {"agree": 3, "disagree": 0}, "on_each_pair's_order": {"agree": 3, "disagree": 0}, "mean_difference": 0.09, "mean_absolute_difference_as_percent_of_the_mean_size": 2.4, "mean_absolute_difference_in_changes_between_members_as_percent_of_their_mean_size": 1.2}, "PBEsol against r²SCAN": {"on_each_member's_sign": {"agree": 3, "disagree": 0}, "on_each_pair's_order": {"agree": 3, "disagree": 0}, "mean_difference": 0.17, "mean_absolute_difference_as_percent_of_the_mean_size": 4.4, "mean_absolute_difference_in_changes_between_members_as_percent_of_their_mean_size": 2.7}, "RPBE against r²SCAN": {"on_each_member's_sign": {"agree": 3, "disagree": 0}, "on_each_pair's_order": {"agree": 3, "disagree": 0}, "mean_difference": -0.313, "mean_absolute_difference_as_percent_of_the_mean_size": 8.2, "mean_absolute_difference_in_changes_between_members_as_percent_of_their_mean_size": 3.1}, "HSE06 against r²SCAN": {"on_each_member's_sign": {"agree": 3, "disagree": 0}, "on_each_pair's_order": {"agree": 3, "disagree": 0}, "mean_difference": -0.0367, "mean_absolute_difference_as_percent_of_the_mean_size": 1.3, "mean_absolute_difference_in_changes_between_members_as_percent_of_their_mean_size": 2.1}}}]}